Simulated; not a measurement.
{"formula": "LaYSi2", "space_group": "Amm2", "property": "relaxed structure and formation energy", "method": {"name": "r²SCAN", "program": "dft", "known_error": "On alloys and other crystals with few anions or none in our tests, it missed measured formation enthalpies by 0.05 eV per atom and volumes by 1.5% on average. Its competing phases and elements may have used any of our builds. Put on one zero, their energies agreed within 0.13 meV per atom in nine of ten, but about one magnetic run in fifty ended in another state."}, "notes": ["A learned potential took the relaxation's first steps, and DFT finished it. No distortion of lower symmetry was looked for, except any that an order of spins or orbitals brings, so the crystal may be unstable against one.", "The hull is built from a list of measured and predicted phases of these elements, in the same method. Most of those were relaxed by a learned potential and then loosely by DFT, which in a few left the potential's cell as it was.", "In our tests the cohesive energies of 22 transition metals missed by 0.4 eV per atom on average, and a compound carries its elements' errors in proportion.", "The states at the Fermi level are averaged over about 0.1 eV.", "A label such as Si1 counts that element's sites, in the structure's order.", "The formation energy is relative to double hcp La, hcp Y (ferromagnetic in r²SCAN, unlike the real metal; the moments lower that metal by about 40 meV per Y atom) and diamond Si."], "caution": "Some of these results are doubtful; see the notes after them.", "values": {"formation_energy_eV_per_atom": -0.814, "energy_above_hull_meV_per_atom": 40, "cohesive_energy_eV_per_atom": 5.16, "band_gap_eV": 0.0, "states_at_fermi_level_per_eV_per_atom": 0.5, "unenhanced_sommerfeld_coefficient_mJ_per_K2_per_mol_of_atoms": 1.19, "density_g_per_cm3": 4.93, "volume_Å3_per_atom": 23.9, "magnetic_order": "antiferromagnetic", "kind_of_order_is_decided_in_this_method": false, "net_moment_μB_per_formula_unit": 0.0, "dimensions_of_bonding": 3, "is_polar": true, "nearest_neighbours_Å": {"Si–Si": 2.48, "Y–Si": 3.04, "La–Si": 3.08}, "neighbours": {"La": "7 Si (4 at 3.08, 1 at 3.13 and 2 at 3.26 Å), 6 Y (2 at 3.67 and 4 at 3.82 Å) and 2 La at 3.92 Å", "Y": "7 Si (4 at 3.04, 2 at 3.14 and 1 at 3.28 Å) and 6 La (2 at 3.67 and 4 at 3.82 Å)", "Si1": "2 Si at 2.48 Å (104° apart), 4 Y at 3.04 Å and 3 La (1 at 3.13 and 2 at 3.26 Å)", "Si2": "2 Si at 2.48 Å (104° apart), 4 La at 3.08 Å and 3 Y (2 at 3.14 and 1 at 3.28 Å)"}, "shortest_distances_of_other_pairs_Å": {"Y–Y": 3.92}, "lowest_mixture_of_other_formulas": [{"formula": "LaSi", "space_group": "Cmcm", "share_of_atoms": 0.5, "formation_energy_eV_per_atom": -0.809, "structure_is_from": "the Materials Project"}, {"formula": "YSi", "space_group": "Cmcm", "share_of_atoms": 0.5, "formation_energy_eV_per_atom": -0.9, "structure_is_from": "the Materials Project"}], "energy_above_that_mixture_meV_per_atom": 40}, "structure": {"cell": {"a": 3.919, "b": 4.42, "c": 11.039}, "sites": [["La", "2a", 0, 0, 0], ["Y", "2b", 0.5, 0, 0.2809], ["Si", "2a", 0, 0, 0.7166], ["Si", "2b", 0.5, 0, 0.5784]], "relaxed_in": "r²SCAN", "before_relaxation": {"source": "a calculated one from the Alexandria database", "space_group": "Amm2", "cell": {"a": 3.918, "b": 4.451, "c": 10.924}, "sites": [["La", "2a", 0, 0, 0], ["Y", "2b", 0.5, 0, 0.2787], ["Si", "2a", 0, 0, 0.717], ["Si", "2b", 0.5, 0, 0.573]]}}, "notes_on_the_results": {"notes": ["Another structure of this formula, one from Alexandria in space group Pmc2_1, lies 1 meV per atom above the crystal, which counts as a tie, and has nearly the same volume.", "The magnetic order is undecided, since the lowest states are too close to rank with confidence. Only some starts reach its moments, and DFT often gives such a metal moments that the real one lacks, so this one's may not be real."]}, "run_times": {"relaxation_and_ground_state": ["The learned potential PET-MAD, first guess at the structure, which DFT may not use (4 atoms): 9 s on 4 vCPUs (AMD EPYC).", "r²SCAN single point, 9 runs: from 4 s (4 atoms, 336 k-points, light settings) to 23 s (4 atoms, 336 k-points, spin-polarised, light settings) on 4 vCPUs, summing to 1.8 min.", "r²SCAN single point, 2 runs (8 atoms, spin-polarised): 4 s (192 k-points, light settings) and 36 s (1,080 k-points) on 16 vCPUs.", "r²SCAN relaxation (4 atoms, 400 k-points, 5 steps): 9 s on 4 vCPUs (AMD EPYC).", "r²SCAN relaxation, 4 runs: from 9 s (4 atoms, 400 k-points, spin-polarised, 5 steps) to 48 s (4 atoms, 2,160 k-points, spin-polarised, 6 steps) on 16 vCPUs, summing to 88 s.", "r²SCAN single point with band energies (8 atoms, 1,080 k-points, bands at 216 k-points, spin-polarised): 50 s on 16 vCPUs (Intel Xeon).", "Together these used 56 vCPU-minutes."]}}